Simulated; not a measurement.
{"formula": "BaZrO3", "space_group": "Pm-3m", "property": "phonon spectrum", "method": {"name": "harmonic phonons by finite displacements in r²SCAN", "program": "Our DFT code for the forces and phonopy 4.13 for the interpolation, with our own scripts for the force constants and sums", "known_error": "In our tests of r²SCAN, 11 of 136 crystals with a measured structure had an imaginary mode, and in 7 crystals whose lowest mode was at 20i to 73i cm⁻¹, VASP's lay within 9 cm⁻¹ of it."}, "notes": ["The force constants are from frozen waves at 14 distinct wavevectors, on a superlattice that is at least 23 Å across.", "The LO–TO splitting is from Born charges and ε∞ found by perturbation theory in our DFT code with r²SCAN.", "The optical frequencies at Γ are without the shift of the longitudinal modes.", "The zone's boundary is listed only where a wave doubles the cell.", "The dispersion's lines are in the reciprocal axes of the conventional cell, and run from Γ up to the wave that doubles the primitive cell. A point with * is interpolated, which is least sure for the lowest branches, and can make a real mode imaginary. At ζ = 0 the longitudinal modes have their shift for that direction.", "A negative frequency is an imaginary one.", "The remaining notes are on the crystal's structure and ground state.", "The gap in r²SCAN is typically 20 to 30% too narrow, by our tests."], "caution": "Some of these results are doubtful; see the notes after them.", "structure": {"cell": {"a": 4.205}, "sites": [["Ba", "1a", 0, 0, 0], ["Zr", "1b", 0.5, 0.5, 0.5], ["O", "3c", 0, 0.5, 0.5]], "relaxed_in": "r²SCAN", "starting_structure": "a measured one from the Crystallography Open Database"}, "values": {"has_imaginary_modes": true, "most_imaginary_frequency_cm-1": -22, "most_imaginary_at": "R", "highest_frequency_cm-1": 800, "optical_frequencies_at_gamma_cm-1": [104, 104, 104, 198, 198, 198, 199, 199, 199, 495, 495, 495], "highest_longitudinal_frequency_at_gamma_cm-1": 691, "frequencies_at_zone_boundary_cm-1": {"R": [-22, -22, -22, 100, 100, 100, 304, 304, 304, 367, 367, 367, 533, 533, 800], "M": [76, 82, 83, 83, 143, 208, 208, 277, 277, 349, 349, 408, 462, 543, 770], "X": [82, 82, 121, 121, 133, 206, 206, 221, 235, 265, 265, 436, 480, 480, 718]}, "dispersion_cm-1": {"(ζ, 0, 0)": {"ζ = 0": [0, 0, 0, 104, 104, 135, 198, 198, 199, 199, 199, 382, 495, 495, 691], "ζ = 1/8*": [36, 36, 65, 109, 109, 148, 200, 200, 205, 209, 209, 390, 494, 494, 699], "ζ = 1/4": [60, 60, 106, 118, 118, 182, 202, 202, 218, 232, 232, 410, 488, 488, 708], "ζ = 3/8*": [76, 76, 122, 122, 127, 204, 204, 211, 230, 256, 256, 428, 482, 482, 714], "ζ = 1/2": [82, 82, 121, 121, 133, 206, 206, 221, 235, 265, 265, 436, 480, 480, 718]}, "(ζ, ζ, 0)": {"ζ = 0": [0, 0, 0, 104, 104, 135, 198, 198, 199, 199, 199, 382, 495, 495, 691], "ζ = 1/8*": [49, 50, 84, 114, 122, 144, 195, 207, 213, 226, 227, 394, 493, 502, 704], "ζ = 1/4": [72, 74, 101, 133, 145, 187, 187, 229, 243, 277, 286, 411, 481, 522, 732], "ζ = 3/8*": [81, 81, 91, 111, 141, 201, 208, 262, 268, 325, 331, 413, 468, 537, 759], "ζ = 1/2": [76, 82, 83, 83, 143, 208, 208, 277, 277, 349, 349, 408, 462, 543, 770]}, "(ζ, ζ, ζ)": {"ζ = 0": [0, 0, 0, 104, 104, 135, 198, 198, 199, 199, 199, 382, 495, 495, 691], "ζ = 1/8": [57, 57, 94, 126, 126, 145, 187, 215, 215, 245, 245, 396, 502, 502, 711], "ζ = 1/4": [82, 82, 89, 145, 145, 148, 225, 249, 249, 315, 315, 404, 516, 516, 754], "ζ = 3/8": [82, 91, 95, 95, 98, 98, 283, 287, 287, 356, 356, 384, 528, 528, 789], "ζ = 1/2": [-22, -22, -22, 100, 100, 100, 304, 304, 304, 367, 367, 367, 533, 533, 800]}}, "density_of_states": {"bin_width_cm-1": 50, "percent_of_modes": [1, 20, 11, 11, 10, 12, 7, 3, 5, 6, 8, 0, 0, 0, 3, 3, 0], "percent_imaginary": "<0.1"}, "mean_frequency_cm-1": null, "zero_point_energy_meV_per_atom": null, "vibrational_entropy_J_per_K_mol_atoms": null, "isochoric_heat_capacity_J_per_K_mol_atoms": null}, "measured": ["The measured heat capacity is 21.4 J/(K·mol of atoms), at 298 K, by adiabatic calorimetry (Ahrens and Maier, Thermochimica Acta, 2006).", "The measured standard entropy is 25.1 J/(K·mol of atoms), at 298 K, by adiabatic calorimetry (Ahrens and Maier, Thermochimica Acta, 2006).", "The measured highest infrared-active phonon that isn't an LO mode is 516 cm⁻¹, at room temperature, by infrared reflectivity, on a single crystal (Gim et al., arXiv:2206.14042, 2022).", "A measured heat capacity is at constant pressure, and so tends to lie above one at constant volume. It also includes any share of the spins and of the conduction electrons.", "A measured entropy includes any share of the spins and of the conduction electrons, and what expansion adds, which a value at a fixed volume leaves out.", "A measured frequency includes anharmonicity, which a harmonic one leaves out, and a mode that the measurement doesn't see can lie higher.", "Measured: highest zone-centre phonon 516 cm⁻¹ (cubic perovskite, single crystal, infrared reflectivity with Kramers-Kronig analysis)."], "ground_state": {"method": "r²SCAN", "program": "our DFT code", "energy_above_hull_meV_per_atom": 0, "magnetic_order": "none"}, "notes_on_the_results": {"notes": ["There are imaginary modes at 1 of the 14 wavevectors that were calculated. The lowest calculated mode is 22i cm⁻¹ at R. It has 100% of its kinetic energy on O. O moves furthest. So the crystal would probably distort at 0 K, unless zero-point motion prevents it. Heat can make such a structure stable, which harmonic phonons can't show.", "The sums over the modes don't count as values, since they need every mode to be real. With every imaginary mode taken as a real one of the same size, the sums over the zone give a mean frequency of 279 cm⁻¹, a zero-point energy of 51.9 meV per atom, and at 298 K an entropy of 25.7 and a heat capacity of 20.8 J/(K·mol of atoms). The lowest gap in the spectrum runs from 436 to 462 cm⁻¹."]}, "run_times": {"this_property": ["Our DFT code, r²SCAN single point, 25 runs: from 2 s (5 atoms, 128 k-points) to 91 s (20 atoms, 32 k-points) on 4 vCPUs (Intel Xeon), summing to 16 min.", "Our DFT code, r²SCAN single point, 14 runs (40 atoms, 16 k-points): 18 s to 1.7 min each on 16 vCPUs (Intel Xeon), summing to 9.5 min.", "Our DFT code, r²SCAN DFPT permittivity and Born charges with their ground state (5 atoms, 128 k-points, 128-point k-mesh for the field's response in a reduced basis): 31 s on 4 vCPUs (Intel Xeon).", "phonopy, phonon spectrum and thermal properties from given force constants (5 atoms): 4 s on 4 vCPUs (AMD EPYC).", "phonopy, phonon density of states from given force constants (5 atoms): 5 s on 4 vCPUs (Intel Xeon).", "phonopy, phonon dispersion from given force constants (5 atoms): 5 s on 4 vCPUs (AMD EPYC).", "Together these used 3.6 vCPU-hours."]}}